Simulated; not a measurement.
{"step": "RhH(PF3)2* + H* → Rh(PF3)2* + H2*", "face": "RhAl(110)", "about": "Part of a network of reactions for the thermal atomic layer deposition of RhAl on itself. The slab was cut from the crystal at rev-vdW-DF2's lattice (a = 2.990 Å), and is 6.4 Å thick, with its lowest 50% of atoms held and Al and Rh outermost. In rev-vdW-DF2 it had the lowest surface energy of 8 endings of 5 low-index faces that aren't polar, each in its smallest cell, at chemical potentials midway between those of the film's equilibria with its two neighbouring solids. In rev-vdW-DF2's tests of this slab with Cl, CO and an adatom, a finer k-mesh than the energies' moved an energy of adsorption by up to 0.04 eV (2.3%), a wider cell (where the site was the same) by 0.009 eV (0.5%), and more held layers by 0.06 eV (3.7%), where the percentages are of those energies' mean size.", "method": "Plane-wave PAW DFT in our DFT code. rev-vdW-DF2 made the structures and vibrations, from starts that learned potentials proposed, and r²SCAN+rVV10, optB88-vdW and RPBE are single points on those structures. optB88-vdW is close kin to rev-vdW-DF2, so their agreement shows little, and RPBE has no dispersion, so it binds large fragments too weakly. A star marks what is adsorbed. Each fragment is alone in its cell on a clean face, where a film that grows is crowded and rough. Energies are electronic, with no zero-point energy unless they say so. The slab is Al32Rh32, with its lowest 32 atoms held, in a cell of 1.01 nm² by 25 Å, with a dipole correction. Its k-mesh is 2×2 shifted for structures and 3×3 for energies, which are extrapolated from a Gaussian smearing of 0.2 eV. Each energy had a search for lower electronic states. rev-vdW-DF2's also tested for a magnet, and the other methods have spin only where it found one. Wavenumbers are with the slab held still, so by the reduced mass the stretch of a bond to one of its atoms is too low, by up to about half where that atom is much the lighter. Reactants and products are each at their lowest found, and apart, from runs that aren't among those timed here. For a metal complex that any cycle doses, a whole silane, H2, O2, O3 and N2O, that is only among the forms in which it lands from the gas. Atoms count as bonded within 1.22 times the sum of their covalent radii plus 0.1 Å, and hollows of different stacking aren't told apart.", "search": "The learned potential PET-MAD began 108 scans and 240 guesses with the bonds half made, and refined the lowest, which it also tried at 72 other places. Another learned potential climbed from 32 copies of the lowest tops. DFT tried 3 of the lowest paths, and a lower one may exist. Moves between sites and conformers are taken to be faster than the step. One calculator jumped between all these structures, which is the likely cause of any warning on its trajectory's energy. This is a second and harder search, whose top is given in place of the first one's.", "known_errors": ["Against 15 barriers of small molecules on Ru, Rh, Ir and NiAl, derived from measurements (three are those of functionals that match molecular beams, one of them RPBE), the mean absolute error was 0.41 eV (46% of the mean size) in rev-vdW-DF2, 0.50 (55%) in r²SCAN+rVV10, 0.35 (39%) in optB88-vdW and 0.16 (18%) in RPBE. On average rev-vdW-DF2 put the 7 from the gas 0.56 eV (77%) too low, the 5 splittings on the surface 0.29 eV (31%) too low and the 3 recombinations 0.28 eV (22%) too high. In rev-vdW-DF2, 29 differences between them of over 0.2 eV (0.87 on average) were 58% off, and 86% had the right sign. So rev-vdW-DF2 missed our pass mark (0.2 eV and 25%, with differences under 50% off and 85% right in sign). RPBE met it. Trends between faces are barely tested. No measured case had a halogen, a precursor or a large ligand, or was on Mo or a silicide.", "In all 26 whole reactions that were checked against tabulated enthalpies (of metal halides, carbonyls and RuO₄), all four methods put the way from the gaseous precursor to the film too far uphill, by a mean 1.6 to 1.9 eV a molecule (47% to 57% of the mean size). Their spread doesn't show this error, and how it's shared among the steps is unknown.", "A random 162 steps were searched again on PET-MAD alone, about three times as hard and from another seed. In rev-vdW-DF2 its top was over 0.1 eV lower (about 14% of a typical barrier) in 24, and that much higher in 11. Only 10 of the lower ones were converged saddles that lead to the products, and those were at most 0.5 eV lower.", "As a test of the program alone, VASP made r²SCAN+rVV10 single points on the same structures for 1099 steps of smaller fragments without spin. Its barriers differed from our DFT code's by a mean 0.004 eV (0.6% of their mean size), and by at most 0.03."], "outcome": "On the lowest proposed path DFT couldn't converge this step's saddle, so the barrier is only an estimate, which may be too high or too low. The top is no stationary point: DFT relaxed it with its reacting coordinates held where PET-MAD's path was highest, and with springs on any other bond within the adsorbate that was about to part. ", "reaction_energy_eV": {"rev-vdW-DF2": 0.23, "r²SCAN+rVV10": 0.22, "optB88-vdW": 0.21, "RPBE": 0.21, "range": "0.02 eV, 9% of their mean size (0.02 eV without RPBE)", "signs": "agree"}, "in_rev-vdW-DF2": {"apart": {"RhH(PF3)2*": "Rh to 2 Al and 2 Rh; H to 1 Rh", "H*": "H to 1 Al and 2 Rh", "Rh(PF3)2*": "Rh to 2 Al and 2 Rh", "H2*": "H to 1 Rh (×2)"}, "at_the_top": {"bonds_to_the_slab_Å": {"Rh1–Al(s)": [2.41, 2.43], "Rh1–Rh(s)": [2.83, 2.85], "H10–Rh(s)": [1.74], "H11–Rh(s)": [1.73]}, "own_bonds_Å": {"Rh1–P3": 2.19, "F2–P3": 1.59, "P3–F4": 1.59, "P3–F5": 1.59, "Rh1–P7": 2.2, "F6–P7": 1.59, "P7–F8": 1.58, "P7–F9": 1.58}, "bader_charge_e": -0.94, "bader_charges_e": {"Rh1": -0.88, "F2": -0.79, "P3": 2.37, "F4": -0.81, "F5": -0.81, "F6": -0.82, "P7": 2.38, "F8": -0.79, "F9": -0.79}, "work_function_eV": {"clean": 5.05, "with_it": 5.39}, "d_band_centre_of_the_bonded_atoms_when_clean_eV": -1.61, "largest_move_of_a_slab_atom_Å": 0.16, "wavenumbers_cm-1": "128i 13i 23 30 36 38 62 76 111 113 162 173 193 210 265 277 327 332 349 351 355 357 479 493 774 780 790 798 819 837 904 1601 2493", "structure_Å": "Rh1 0.00 0.00 1.75; F2 -1.23 0.90 4.57; P3 -1.44 1.08 3.01; F4 -3.00 0.77 3.02; F5 -1.53 2.66 3.03; F6 2.55 -1.91 2.98; P7 1.27 -0.99 3.25; F8 0.55 -1.97 4.25; F9 1.97 -0.04 4.30; H10 3.82 1.67 1.64; H11 3.26 0.96 1.66; Al(s) 0.95 1.34 -0.04; Al(s) -0.90 -1.31 -0.07; Rh(s) 1.77 -1.20 -0.14; Rh(s) -1.68 1.25 -0.14; Rh(s) 3.55 1.25 -0.03"}}, "notes": ["Another path has a saddle in rev-vdW-DF2, at +0.97 eV from this top."], "run_times": ["a search for a fragment's poses with the learned potential PET-MAD (74 atoms): 1,340 s on 16 vCPUs (AMD EPYC).", "a search for a step's saddles with the learned potential PET-MAD (75 atoms): 4,919 s on 16 vCPUs (Intel Xeon).", "rev-vdW-DF2 search for a saddle and its ends in our DFT code, with the learned potential PET-MAD choosing the steps, 2 runs (75 atoms): 429 to 8,025 s each on 16 vCPUs (AMD EPYC, Intel Xeon).", "rev-vdW-DF2 relaxation of a slab in our DFT code (64 atoms): 21 s on 16 vCPUs (AMD EPYC).", "rev-vdW-DF2 single point on a slab in our DFT code, with a search for lower electronic states, 3 runs (64 to 75 atoms): 12 to 286 s each on 16 vCPUs (AMD EPYC, Intel Xeon).", "r²SCAN+rVV10 single point on a slab in our DFT code, with a search for lower electronic states, 2 runs (64 to 75 atoms): 72 to 96 s each on 16 vCPUs (AMD EPYC).", "optB88-vdW single point on a slab in our DFT code, with a search for lower electronic states, 2 runs (64 to 75 atoms): 21 to 41 s each on 16 vCPUs (AMD EPYC).", "RPBE single point on a slab in our DFT code, with a search for lower electronic states, 2 runs (64 to 75 atoms): 18 to 34 s each on 16 vCPUs (AMD EPYC).", "searches for saddles and their ends with a learned potential, and not DFT (75 atoms): 24 s on one shared H100.", "rev-vdW-DF2 force constants of an adsorbate by finite differences in our DFT code, 2 runs (75 atoms): 338 to 639 s each on 16 vCPUs (AMD EPYC, Intel Xeon)."]}